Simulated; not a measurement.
{"film": "amorphous In–Ga–Zn oxide (In:Ga:Zn = 3:1:1)", "defect": "one added H", "method": "Plane-wave PAW DFT in VASP 6.6.1, with the potentials In_d, Ga_d_GW, Zn, O and H, at 450 eV, in a periodic amorphous cell of about 72 metal atoms, made self-consistent at the one k-point (¼, ¼, ¼). Each run begins with a rough one in PBEsol, which in a charged cell gives a BRMIX warning, as it starts from neutral atoms. Every run is a single point at a structure that r²SCAN relaxed in our DFT code, in a cell that a learned potential had quenched. A defect's structure is a minimum from a search about one site. It needn't be the lowest there, nor its charge the stable one. The cell has one defect for about 100 O, and a uniform background cancels any charge. Its O are matched to the perfect film's by the least movement, which also names any vacant site, and a distance from the defect is from the nearest of that site and its H. r²SCAN and LAK are meta-GGAs, and HSE06 is a screened hybrid. A shift is a core electron's binding energy, as XPS sees it, less its element's mean in the perfect cell. An initial-state shift has no hole, and is that of the depth of r²SCAN's 1s level, for the metals too. A shift with the hole comes from the cost in total energy of taking an electron from one atom's O 1s, In 3d, Ga 2p or Zn 2p shell and out of the cell, while the valence electrons relax, without spin, and the atoms and the other core electrons are held. That cost less the 1s level's depth is set against its mean over eight O, or two atoms of that metal, drawn at random from the perfect cell, and the difference is added to the initial-state shift. A defect's cell is aligned with the perfect one on the levels of the half of the atoms that lie furthest from the defect. The atoms described are any hydroxyl's O, the nearest metal to any H on metal and, where electrons are trapped, the nearby metal or pair of metals whose spheres gain most s electrons in r²SCAN. Beside an H, those must also match the metals that hold the electrons in our DFT code. If that leaves no O or no metal, the most changed one is added, which is that within 4 Å whose 1s level the defect moves most, up or down. In, Ga and Zn count as bonded to O within 2.65, 2.35 and 2.5 Å, and to H within 2.45, 2.2 and 2.25, and H to O within 1.3.", "film's_making": "The film is modelled by 8 cubic, periodic and stoichiometric cells of 168 atoms, with no surface and no hydrogen of their own. A learned potential cooled each from a melt, at 10 K/ps from 1,900 to 700 K, at no pressure. r²SCAN relaxed the cells to zero pressure, though a cube keeps a shear stress of about 1 GPa, and aged them: it put a vacancy (neutral, and +2) or a proton at each O, or a hydride beside each metal atom, relaxed, undid that and relaxed again, and kept any form that was over 0.04 eV lower with no O–O or metal–metal bond. A wider search can still find lower ones. A sputtered or ALD film isn't made so, and its structure may differ.", "known_errors": "An initial-state shift can have the wrong sign beside a defect: in our first 450 or so defects, r²SCAN's hole added 0.4 to 1.0 eV at a hydroxyl, and took 0.3 to 1.0 eV from a metal with trapped electrons, 0.2 ± 0.1 from a hydride's metal and 0.1 ± 0.2 from an O beside a vacancy. Beside a charged defect that was alone, with no free carriers, the shifts would be roughly 0.2 eV higher for each positive charge and lower for each negative one, which can be 100% of them, and that isn't added. The few drawn atoms leave the zero of the shifts with a hole unsure by about 0.04 eV, or 8% of a shift of 0.5 eV. In five defects' cells, a cutoff of 600 eV or four k-points moved r²SCAN's shifts by at most 0.01 eV, or 2% of their mean size. Between gases, such shifts were within about 5% of those of PySCF with all electrons, though each metal had only two or three gases. No larger cell was tried, and no second code has repeated a film.", "lab_check": "Against hydroxyls' measured O 1s shifts in eight crystalline hydroxides and oxyhydroxides, r²SCAN's were 14% (0.16 eV) off on average, mostly too small, which passes our bar of 25%. LAK's and HSE06's were 12% off. In amorphous InGaZnO₄, ZnGa₂O₄ and ZnAl₂O₄, seven separations of O 1s from a metal's line, less the same in that metal's own oxide, were 92% (0.23 eV) off in r²SCAN, which misses that bar, though the sources themselves scatter by 0.1 to 0.3 eV. The shifts of metal–metal bonds in GaSe and InSe had the right sign and were 33% too small, but are too few for a test. No shift at a vacancy or a hydride was checked.", "series": "XPS shifts: added H atoms in amorphous In–Ga–Zn oxide (In:Ga:Zn = 3:1:1)", "cell": {"name": "cell 7, site 115", "atoms_with_no_defect": "In42 Ga14 Zn14 O98", "side_Å": 12.91, "film's_density_g/cm³": 6.27}, "charge": "+1", "hydrogen_is": "a hydroxyl", "atoms_within_4_Å_of_the_defect_or_described_below,_by_their_numbers_in_this_cell,_xyz_in_Å": "H 168: 0.00 0.00 0.00; O 95: 0.58 0.50 0.59; O 115: -1.27 1.36 -1.39; O 91: -1.59 -1.61 -0.68; O 155: 1.20 -0.96 -1.91; In 1: 2.40 0.59 -0.70; In 15: -0.58 0.44 2.48; In 8: -0.21 2.58 0.03; Ga 47: -2.10 -0.22 -1.73; O 117: -1.66 1.86 1.35; In 14: 0.35 -2.62 -1.01; O 101: 0.42 -2.85 0.98; O 140: 1.31 2.30 -1.52; O 109: 2.98 -0.95 0.56; Zn 62: 1.86 -1.90 1.84; In 39: 0.05 1.30 -3.07; O 71: 0.86 -0.93 3.23; O 74: -1.89 -1.30 2.64; O 153: -1.23 -0.35 -3.42; In 0: -2.96 -1.99 0.85; O 143: 1.00 1.91 3.21; Ga 50: -3.41 1.78 0.83", "about_this_form": ["The film doesn't go back once this defect is undone, so its changes include a lasting rearrangement."], "atoms": [{"line": "O 1s of atom 95", "is": "a hydroxyl's O", "neighbours_(and_how_many_O_each_metal_has)": "In at 2.21 Å (6 O), In at 2.23 Å (6 O), In at 2.29 Å (6 O); H at 0.972 Å", "from_the_defect_Å": 0.97, "in_the_perfect_film": "In at 2.05 Å (6 O), In at 2.12 Å (6 O), In at 2.15 Å (6 O), In at 2.53 Å (6 O)", "moved_from_there_Å": 0.85, "initial-state_shift_in_r²SCAN_eV": 0.98, "of_which_the_change_from_the_perfect_film_eV": 1.32, "shift_with_the_hole_eV": {"r²SCAN": 1.73, "LAK": 1.89, "HSE06": 1.75}}, {"line": "In 3d of atom 8", "is": "the most changed metal within 4 Å", "neighbours": "O at 2.09, 2.11, 2.12, 2.16, 2.19 and 2.29 Å; nearest metal Zn at 3.25 Å", "from_the_defect_Å": 2.58, "in_the_perfect_film": "O at 2.10, 2.12, 2.12, 2.14, 2.14 and 2.26 Å; nearest metal Zn at 3.17 Å", "moved_from_there_Å": 0.08, "initial-state_shift_in_r²SCAN_eV": -0.1, "of_which_the_change_from_the_perfect_film_eV": 0.33, "shift_with_the_hole_eV": {"r²SCAN": 0.05, "LAK": 0.04, "HSE06": 0.05}}], "other_atoms_within_4_Å": {"columns": "the atom (and its neighbours), its distance from the defect in Å, its initial-state shift in r²SCAN, and the change in that from the perfect film, in eV", "rows": ["O 115 (In2GaZn) 2.32 -0.16 -0.10", "O 91 (In2Ga) 2.36 0.33 -0.20", "O 155 (In3, was In4) 2.45 0.03 -0.38", "In 1 (6 O) 2.57 -0.12 0.11", "In 15 (6 O) 2.58 -0.09 0.18", "Ga 47 (4 O) 2.73 -0.01 -0.19", "O 117 (In2Ga) 2.83 0.07 0.14", "In 14 (5 O) 2.83 -0.06 -0.21", "O 101 (InZn2) 3.04 -0.63 -0.02", "O 140 (In4) 3.05 0.25 0.07", "O 109 (In2Zn) 3.18 0.20 0.54", "Zn 62 (4 O) 3.23 -0.51 -0.02", "In 39 (5 O, was 6 O) 3.34 0.13 -0.21", "O 71 (In2Zn2) 3.47 0.07 0.24", "O 74 (In3Zn) 3.50 -0.05 0.05", "O 153 (In2GaZn) 3.65 0.10 -0.19", "In 0 (6 O) 3.67 -0.04 -0.09", "O 143 (In3Zn) 3.87 0.40 0.31", "Ga 50 (4 O) 3.94 0.18 -0.01"]}, "initial-state_shifts_in_r²SCAN_of_the_cell's_97_O_other_than_a_hydroxyl's": {"mean_change_from_the_perfect_film_of_the_11_within_4_Å_eV": 0.04, "greatest_eV": {"here": 0.86, "at_the_same_sites_in_the_perfect_film": 0.7}, "number_over_+0.8_eV": {"here": 1, "at_the_same_sites_in_the_perfect_film": 0}}, "rough_addition_to_the_shifts_beside_the_defect_if_it_were_alone,_with_no_background_or_free_carriers,_as_a_point_charge_in_the_film's_calculated_static_permittivity_eV": 0.19, "mean_seconds_for_one_hole_on_16_vCPUs,_with_the_last_two_starting_from_r²SCAN's_orbitals": {"the start in PBEsol": 272, "r²SCAN": 451, "LAK": 567, "HSE06": 2544}, "run_times": ["r²SCAN ground state, with core levels and field gradients, in VASP, 2 runs (168 to 169 atoms): 625 to 752 s each on 16 vCPUs (AMD EPYC, Intel Xeon).", "single points with a core hole in r²SCAN, then LAK, then HSE06, in VASP, 2 runs (169 atoms): 3,592 to 4,080 s each on 16 vCPUs (AMD EPYC, Intel Xeon).", "LAK ground state, with core levels and field gradients, in VASP (169 atoms): 557 s on 16 vCPUs (AMD EPYC).", "HSE06 ground state, with core levels and field gradients, in VASP (169 atoms): 2,153 s on 16 vCPUs (AMD EPYC)."]}